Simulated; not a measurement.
{"formula": "ScHf6N8", "space_group": "Fm-3m", "property": "optical response and colour of a metal", "method": {"name": "r²SCAN", "program": "dft", "known_error": "In our tests on 21 metals, its reflectance near 633 nm missed the measured one by 4 percentage points in the median, but by 19 to 28 in copper, TiN and AuAl₂, and in an earlier test by 38 in VN."}, "notes": ["The spectrum is that of independent particles, without local fields or spin–orbit coupling. The free electrons' damping isn't calculated, but taken as 0.1 eV. The transitions between bands are smeared by 0.1 eV, and their lifetimes, which would smooth peaks and dips, are left out.", "A reflectance is a flat surface's at normal incidence, and the colour is that of its mirror reflection in daylight. They and ε are means over polarisations. The film is free-standing and has that mean ε, and the sunlight is AM1.5G. The sphere is far smaller than the wavelength, and a value for a range is a mean over photon energy. The dip is the lowest clear local minimum from 390 to 750 nm, and its place is only rough.", "The lowest plasmon is taken as the first energy at which ε₁ rises through zero with an ε₂ under 2, or under 5 if that zero is sharp. The strongest peak of energy loss can lie far higher. Over 8 eV ε₁ often grazes zero, so the plasmon can be many eV wide, and another zero could have counted. Its energy hasn't been tested against measurement."], "structure": {"cell": {"a": 8.97}, "sites": [["Sc", "4a", 0, 0, 0], ["Hf", "24d", 0, 0.25, 0.25], ["N", "8c", 0.25, 0.25, 0.25], ["N", "24e", 0.2425, 0, 0]], "relaxed_in": "r²SCAN", "starting_structure": "a calculated one from the Alexandria database"}, "values": {"unscreened_plasma_energy_of_free_electrons_eV": 5.55, "lowest_plasmon_eV": 15.53, "interband_onset_eV": null, "reflectance_percent": {"450 nm": 11, "550 nm": 19, "633 nm": 28, "650 nm": 30}, "permittivity_at_633_nm": {"ε1": -0.47, "ε2": 2.9}, "dip_in_reflectance": {"wavelength_nm": 490, "reflectance_percent": 7}, "interband_ε2": {"0.5 eV": 2.1, "0.75 eV": 0.44, "1 eV": 0.19, "1.25 eV": 0.14, "1.5 eV": 0.17, "2 eV": 2.6, "3 eV": 1.1, "5 eV": 4.8}, "plasmonic_quality_−ε1/ε2_at_633_nm": 0.16, "colour_CIELAB": {"L*": 51, "a*": 15, "b*": 19, "C*": 24}, "sunlight_absorbed_by_an_opaque_piece_percent": 42, "daylight_through_a_10_nm_film_percent": 78, "absorption_of_a_small_sphere_in_water_um2_per_um3": {"400 to 700 nm": 19, "700 to 1350 nm": 24}, "mean_interband_ε2_from_800_to_2500_nm": 0.39}, "ground_state": {"method": "r²SCAN", "program": "dft", "energy_above_hull_meV_per_atom": 28, "magnetic_order": "none"}, "notes_on_the_results": {"notes": ["The mean ε₁ first rises through zero at 2.17 eV, but with an ε₂ of 2.8 that is too damped to count as a plasmon. With such a loss a zero counts only if its width is under a fifth of its energy, and this one's width is 2.03 eV. The lowest zero that is sharp, or has little loss, is the plasmon at 15.53 eV.", "Up to 8 eV, the mean ε₂ of the transitions between bands has local peaks of 2.7 at 2.1 eV, 5.8 at 3.4 eV, 6.4 at 4.5 eV and 7.7 at 7.0 eV. It is already over 1 at 0.3 eV, the lowest energy that is looked at, so no onset is given. But it falls under 1 higher up. Counting only energies below 5 eV, it stays there longest from 0.60 eV, and that stretch ends at 1.77 eV. A clear window, in which it stays under 1 just above the plasmon, is looked for only where the plasmon lies under 5 eV.", "Between 0.5 and 5 eV, a small sphere of it in water absorbs with its most prominent peak at 1.68 eV, where its cross-section for each volume is 160 μm² per μm³ and ε is −3.7 + 1.1i. The sphere's plasmon needs ε₁ near −3.5 and a small ε₂."]}, "run_times": {"this_property": ["r²SCAN single point with independent-particle optics (15 atoms, 7×7×7 k-mesh, 94 empty bands): 41 min on 4 vCPUs (AMD EPYC)."]}}